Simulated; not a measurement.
{"formula": "La2Si2O7", "space_group": "P-1", "property": "relaxed structure and formation energy", "method": {"name": "r²SCAN", "program": "dft", "known_error": "On oxides and halides in our tests, it missed measured formation enthalpies by 0.07 eV per atom and volumes by 1% on average. Its competing phases and elements may have used one too. Put on one zero, their energies agreed within 0.13 meV per atom in nine of ten, but about one magnetic run in fifty ended in another state."}, "notes": ["A learned potential took the relaxation's first steps, and DFT finished it. No distortion of lower symmetry was looked for, except any that an order of spins or orbitals brings, so the crystal may be unstable against one.", "The hull is built from a list of measured and predicted phases of these elements, in the same method. Most of those were relaxed by a learned potential and then loosely by DFT, which in a few left the potential's cell as it was.", "A label such as La1 counts that element's sites, in the structure's order.", "The formation energy is relative to double hcp La, diamond Si and O₂ molecules.", "The gap in r²SCAN is typically 20 to 30% too narrow, by our tests."], "values": {"formation_energy_eV_per_atom": -3.49, "energy_above_hull_meV_per_atom": 0, "cohesive_energy_eV_per_atom": 6.86, "band_gap_eV": 5.37, "gap_is_direct": false, "least_direct_gap_eV": 5.39, "density_g_per_cm3": 5.09, "volume_Å3_per_atom": 13.23, "magnetic_order": "none", "dimensions_of_bonding": 3, "is_polar": false, "nearest_neighbours_Å": {"Si–O": 1.6, "La–O": 2.4}, "neighbours": {"La1": "9 O at 2.44 to 2.83 Å [1 more O at 3.55 Å]", "La2": "8 O (7 at 2.42 to 2.70 and 1 at 3.18 Å) [2 more O at 3.33 Å]", "La3": "9 O (8 at 2.41 to 2.74 and 1 at 3.15 Å) [1 more O at 3.37 Å]", "La4": "8 O at 2.40 to 2.82 Å [1 more O at 3.57 Å]", "Si1, Si2, Si3 and Si4": "4 O at 1.60 to 1.67 Å [SiO₄ tetrahedron, angles 101 to 116°]", "O1, O4, O6, O7, O10, O11 and O13": "1 Si at 1.62 to 1.64 Å and 3 La at 2.42 to 2.83 Å", "O2, O9, O12 and O14": "1 Si at 1.60 to 1.62 Å and 2 La at 2.40 to 2.67 Å", "O3": "1 Si at 1.60 Å and 3 La (1 at 2.44, 1 at 3.15 and 1 at 3.18 Å)", "O5 and O8": "2 Si at 1.66 to 1.67 Å (129° apart) and 1 La at 2.70 to 2.74 Å"}, "shortest_distances_of_other_pairs_Å": {"Si–Si": 3.0, "La–Si": 3.23, "La–La": 3.86}, "lowest_mixture_of_other_formulas": [{"formula": "La2SiO5", "space_group": "P2_1/c", "share_of_atoms": 0.727, "formation_energy_eV_per_atom": -3.604, "structure_is_from": "the Materials Project"}, {"formula": "SiO2", "space_group": "P3_221", "share_of_atoms": 0.273, "formation_energy_eV_per_atom": -3.021, "structure_is_from": "the Materials Project"}], "energy_above_that_mixture_meV_per_atom": -45}, "measured": ["Measured at an unlisted temperature: a = 6.811 Å, b = 6.866 Å, c = 12.502 Å, α = 82.53°, β = 88.03° and γ = 88.96° (Müller-Bunz and Schleid, Zeitschrift für anorganische und allgemeine Chemie 626, 2549, 2000; COD 1526076). The relaxed volume is 0.5% larger. In the measured cell, the relaxed fractional coordinates put every atom within 0.06 Å of its measured place.", "Measured on La2Si2O7 (monoclinic, P21/c): density 4.85 g/cm³.", "Measured on La2Si2O7 (type G (pseudo-orthorhombic, P21/n), P21/c): density 4.61 g/cm³ (powder, 293 K, pycnometer).", "Measured: volume 13.17 Å³/atom (diffraction)."], "structure": {"cell": {"a": 6.82, "b": 6.875, "c": 12.517, "alpha": 82.84, "beta": 88.3, "gamma": 88.88}, "sites": [["La", "2i", 0.0809, 0.3337, 0.1558], ["La", "2i", 0.2377, 0.7152, 0.3517], ["La", "2i", 0.3226, 0.2631, 0.8615], ["La", "2i", 0.3692, 0.8671, 0.6394], ["Si", "2i", 0.1625, 0.8141, 0.0885], ["Si", "2i", 0.1634, 0.1942, 0.4118], ["Si", "2i", 0.2268, 0.3956, 0.6068], ["Si", "2i", 0.4302, 0.7844, 0.8962], ["O", "2i", 0.0037, 0.3266, 0.9517], ["O", "2i", 0.0182, 0.8663, 0.6546], ["O", "2i", 0.0608, 0.9817, 0.1499], ["O", "2i", 0.0766, 0.4155, 0.7086], ["O", "2i", 0.0926, 0.2832, 0.5242], ["O", "2i", 0.2937, 0.6384, 0.8385], ["O", "2i", 0.2974, 0.3521, 0.3363], ["O", "2i", 0.2995, 0.9035, 0.9827], ["O", "2i", 0.3035, 0.5971, 0.5423], ["O", "2i", 0.3085, 0.67, 0.1655], ["O", "2i", 0.3072, 0.0053, 0.447], ["O", "2i", 0.3804, 0.3151, 0.045], ["O", "2i", 0.4026, 0.2505, 0.6531], ["O", "2i", 0.4886, 0.9621, 0.8039]], "relaxed_in": "r²SCAN", "before_relaxation": {"source": "a measured one from the Crystallography Open Database", "space_group": "P-1", "cell": {"a": 6.811, "b": 6.866, "c": 12.502, "alpha": 82.53, "beta": 88.03, "gamma": 88.96}, "sites": [["La", "2i", 0.0822, 0.3347, 0.1563], ["La", "2i", 0.235, 0.7224, 0.3497], ["La", "2i", 0.323, 0.2643, 0.8611], ["La", "2i", 0.3682, 0.8668, 0.6393], ["Si", "2i", 0.162, 0.8139, 0.0873], ["Si", "2i", 0.1643, 0.196, 0.4122], ["Si", "2i", 0.2282, 0.3971, 0.6066], ["Si", "2i", 0.4311, 0.7862, 0.8957], ["O", "2i", 0.0038, 0.3269, 0.9531], ["O", "2i", 0.015, 0.8682, 0.6537], ["O", "2i", 0.0596, 0.977, 0.1516], ["O", "2i", 0.0787, 0.4164, 0.7085], ["O", "2i", 0.0926, 0.282, 0.5253], ["O", "2i", 0.2941, 0.6433, 0.8364], ["O", "2i", 0.297, 0.3538, 0.3356], ["O", "2i", 0.2986, 0.9066, 0.9813], ["O", "2i", 0.3026, 0.599, 0.5418], ["O", "2i", 0.3075, 0.669, 0.1636], ["O", "2i", 0.3093, 0.0069, 0.4474], ["O", "2i", 0.3819, 0.3149, 0.0455], ["O", "2i", 0.4024, 0.2514, 0.6528], ["O", "2i", 0.4939, 0.9643, 0.8033]]}}, "notes_on_the_results": {"notes": ["Through its 8 to 9 O, each La shares faces with 0 to 2 La, edges with 3 to 5 La and 2 to 3 Si, and corners with 2 to 4 La and 4 to 5 Si. Through its 4 O, Si1 shares edges with 3 La, and corners with 4 La and 1 Si (Si–O–Si 129°). Through their 4 O, Si2 and Si3 each share edges with 2 La, and corners with 5 La and 1 Si (Si–O–Si 129°). Through its 4 O, Si4 shares edges with 2 La, and corners with 4 La and 1 Si (Si–O–Si 129°).", "Another structure of this formula, in space group P4_1, is level with the crystal, and has nearly the same volume.", "The relaxed crystal is itself among the listed phases, one from the Materials Project, and the Materials Project or the COD lists a sample in its space group.", "No moments survive from a start with parallel spins.", "The band gap is indirect, from a point near k = (0.09, 0.18, −0.38) to the zone-boundary point k = (0.5, 0, 0). The least direct gap lies at a point near k = (0.04, 0.14, −0.38). Here k is in the reciprocal axes of the conventional cell."]}, "run_times": {"relaxation_and_ground_state": ["The learned potential PET-MAD, first guess at the structure, which DFT may not use (44 atoms): 17 s on 4 vCPUs (AMD EPYC).", "r²SCAN single point (44 atoms, 18 k-points, spin-polarised): 43 s on 4 vCPUs (Intel Xeon 6975P-C).", "r²SCAN single point (44 atoms, 72 k-points): 21 s on 16 vCPUs (Intel Xeon).", "r²SCAN relaxation (44 atoms, 18 k-points, 7 steps): 69 s on 4 vCPUs (Intel Xeon 6975P-C).", "r²SCAN single point with band energies (44 atoms, 16 k-points, bands at 73 k-points): 1.7 min on 4 vCPUs (Intel Xeon 6975P-C).", "r²SCAN single point with band energies, 2 runs (44 atoms, 16 k-points): 3 s (bands at 30 k-points) and 3 s (bands at 53 k-points) on one H100 GPU.", "Together these used 21 vCPU-minutes and 7 s of an H100."]}}